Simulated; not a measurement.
{"formula": "HgCdS2", "space_group": "Pnma", "property": "effective masses", "method": {"name": "r²SCAN+rVV10 without spin–orbit coupling or phonons, as the bare bands' conductivity masses, averaged over each edge's carriers at 300 K", "program": "The DFT code and BoltzTraP2 26.3.1"}, "notes": ["A carrier's mass is the harmonic mean over directions.", "The distance to the next band is the least at one k-point, among the states within 0.1 eV of the edge."], "caution": "Some of these results are doubtful; see the notes after them.", "values": {"electron_mass_mₑ": 0.1, "electron_masses_by_direction_mₑ": {"along c": 0.091, "along b": 0.1, "along a": 0.11}, "electron_density_of_states_mass_mₑ": 0.095, "effective_density_of_conduction_states_at_300_K_per_cm3": 7.3e+17, "conduction_bottom_at": "Γ", "distance_to_the_next_conduction_band_eV": 1.16, "hole_mass_mₑ": 0.68, "hole_masses_by_direction_mₑ": {"along b": 0.29, "along c": 1.4, "along a": 4.9}, "hole_density_of_states_mass_mₑ": 1.4, "effective_density_of_valence_states_at_300_K_per_cm3": 4.3e+19, "valence_top_at": "Γ", "distance_to_the_next_valence_band_eV": 0.06}, "structure": {"cell": {"a": 6.691, "b": 3.868, "c": 14.867}, "sites": [["Hg", "4c", 0.192, 0.25, 0.1699], ["Cd", "4c", 0.3253, 0.25, 0.9234], ["S", "4c", 0.2058, 0.25, 0.5614], ["S", "4c", 0.3078, 0.25, 0.3278]], "relaxed_in": "r²SCAN+rVV10", "starting_structure": "a calculated one from the Alexandria database"}, "ground_state": {"method": "r²SCAN+rVV10", "program": "dft", "energy_above_hull_meV_per_atom": 92, "magnetic_order": "none"}, "notes_on_the_results": {"notes": ["The gap of these bands, 0.36 eV, is well under HSE06's with spin–orbit coupling, 0.90, so a light band's mass is probably too light.", "The remaining notes are on the crystal's structure and ground state.", "Another structure of this formula, one built by analogy in space group P-4m2, lies 66 meV per atom below the crystal.", "In r²SCAN+rVV10, a gap as narrow as this crystal's is often half the real one, or less."], "on_the_method": {"known_error": "These bands' gap is far from HSE06's, which our tests don't cover, and a light band's mass can then be off by a factor of two or more."}}, "run_times": {"this_property": ["r²SCAN+rVV10 single point with band energies, 6 runs (16 atoms, 64 k-points): from 10 s (bands at 36 k-points) to 40 s (bands at 320 k-points) on 16 vCPUs (Intel Xeon), summing to 2.7 min.", "BoltzTraP2, band interpolation and Boltzmann transport (16 atoms, 5 bands, 545 irreducible k-points): 9 s on 4 vCPUs (AMD EPYC).", "Together these used 44 vCPU-minutes."]}}